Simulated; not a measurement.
{"formula": "Ba2TiGe2O8", "space_group": "P4bm", "property": "refractive index and optical absorption", "method": {"name": "r²SCAN by independent particles, moved to HSE06's gap, without excitons, local fields, phonons or spin–orbit coupling", "program": "dft", "known_error": "In our tests on 54 crystals with direct gaps over 1.2 eV, it missed the refractive index measured below the gap by 3% on average, while Abbe numbers were about a quarter too high, and absorption near the edge was often only half the measured."}, "notes": ["The onsets share the error of HSE06's gap. In our tests on 35 oxides of early transition metals to which it gave over 4 eV, HSE06's gap was always wider than the measured one, mostly an edge of absorption, by 1.0 eV on average.", "The remaining notes are on the crystal's structure and ground state.", "A measured crystal that otherwise matches it is reported with a distortion to a lower symmetry, which the calculated one lacks.", "In a wide-gap oxide of Ti, V, Nb, Ta, Mo or W, the gap in r²SCAN is typically 0 to 15% below the measured edge of absorption, by our tests."], "values": {"refractive_index_at_long_wavelengths": 1.8, "electronic_permittivity": 3.22, "refractive_index_at_589_nm": 1.82, "refractive_index_at_589_nm_by_polarisation": {"across c": 1.8, "along c": 1.87}, "birefringence_at_long_wavelengths": 0.071, "birefringence_at_589_nm": 0.074, "abbe_number": 43, "onset_of_direct_absorption_at_1_per_μm_eV": 5.69, "onset_above_band_gap_eV": 0.09, "onset_of_direct_absorption_at_10_per_μm_eV": 6.11, "direct_absorption_at_589_nm_per_μm": 0, "efficiency_of_an_ideal_solar_cell_0.5_μm_thick_by_direct_absorption_percent": 0.0}, "structure": {"cell": {"a": 8.762, "c": 5.365}, "sites": [["Ba", "4c", 0.172, 0.672, 0], ["Ti", "2a", 0, 0, 0.4425], ["Ge", "4c", 0.3681, 0.8681, 0.4784], ["O", "2a", 0, 0, 0.7568], ["O", "2b", 0.5, 0, 0.3414], ["O", "4c", 0.3729, 0.8729, 0.7972], ["O", "8d", 0.0806, 0.1985, 0.3296]], "relaxed_in": "r²SCAN", "starting_structure": "a measured one from the Crystallography Open Database"}, "ground_state": {"method": "r²SCAN", "program": "dft", "energy_above_hull_meV_per_atom": 9, "magnetic_order": "none"}, "notes_on_the_results": {"notes": ["Every transition is moved up by 1.11 eV, which makes the least direct gap 5.67 eV, as in HSE06. The band gap in HSE06 is 5.61 eV, and without phonons nothing is absorbed between the two.", "The transition across r²SCAN's least direct gap, at Γ, is forbidden or nearly so: its Kane energy 2|p|²/m is under 0.01 eV. The first transition at that point whose mean Kane energy is 1 eV or more lies 0.32 eV higher.", "Some polarisation reaches 1 per μm at 5.68 eV, and at 6.15 eV all of them do, a spread of 0.48 eV. By axis, it is first reached at 5.68 eV across c and 6.15 eV along c.", "Up to 13 eV, the mean ε₂, smoothed, has peaks of 3.4 at 7.4 eV, 4.3 at 8.5 eV and 2.6 at 12.3 eV.", "The remaining notes are on the crystal's structure and ground state.", "The crystal's relaxation began in space group Cmm2 with 26 atoms in the primitive cell, and ended within 0.03 Å of the higher symmetry of space group P4bm."]}, "run_times": {"this_property": ["HSE06 single point with band energies (26 atoms, 16 k-points, bands at 5 k-points): 52 s on 16 vCPUs (AMD EPYC).", "r²SCAN single point with independent-particle optics, 2 runs (26 atoms, 48 k-points): 52 s (1 k-point for the optics, 82 empty bands) and 24 min (115 empty bands) on 4 vCPUs (AMD EPYC).", "Together these used 1.9 vCPU-hours."]}}